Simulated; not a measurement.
{"formula": "Nb2CSe", "space_group": "P6_3/mmc", "property": "Bader charges", "method": {"name": "r²SCAN, with Bader's analysis of the density", "program": "our DFT code", "known_error": "In our tests on over 100 crystals, our DFT code's and VASP's mean charges of an element differed by 0.01 e in the median, and by about 0.3 e at most, in perchlorates, where our DFT code's match a calculation with all the electrons."}, "notes": ["A Bader charge is not an oxidation state: in a salt it's usually smaller, and in an alloy it also counts how the atoms share the space.", "Our own script averages the atoms' charges, and gives any maximum of the density on a bond between two like atoms of a non-metal or metalloid to those atoms.", "Electrons between the atoms, as in an electride, count as an atom's unless the density has a maximum there."], "values": {"mean_charges_e": {"Nb": 1.48, "C": -1.85, "Se": -1.11}, "mean_basin_volumes_Å3": {"Nb": 12.8, "C": 11.9, "Se": 22.3}}, "structure": {"cell": {"a": 3.42, "c": 11.796}, "sites": [["Nb", "4f", "1/3", "2/3", 0.586], ["C", "2a", 0, 0, 0], ["Se", "2c", "1/3", "2/3", 0.25]], "relaxed_in": "r²SCAN", "starting_structure": "a calculated one from the Alexandria database"}, "ground_state": {"method": "r²SCAN", "program": "our DFT code", "energy_above_hull_meV_per_atom": 62, "magnetic_order": "none"}, "run_times": {"this_property": ["Our DFT code, r²SCAN single point with Bader charges (8 atoms, 1,125 k-points): 34 s on 4 vCPUs (Intel Xeon)."]}}